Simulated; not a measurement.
{"formula": "Ru2ZrGa", "space_group": "Fm-3m", "property": "relaxed structure and formation energy", "method": {"name": "r²SCAN", "program": "dft", "known_error": "On alloys and other crystals with few anions or none in our tests, it missed measured formation enthalpies by 0.05 eV per atom and volumes by 1.5% on average. Its competing phases and elements may have used one too. Put on one zero, their energies agreed within 0.13 meV per atom in nine of ten, but about one magnetic run in fifty ended in another state."}, "notes": ["A learned potential took the relaxation's first steps, and DFT finished it. No distortion of lower symmetry was looked for, except any that an order of spins or orbitals brings, so the crystal may be unstable against one.", "The hull is built from a list of measured and predicted phases of these elements, in the same method. Most of those were relaxed by a learned potential and then loosely by DFT, which in a few left the potential's cell as it was.", "In our tests the cohesive energies of 22 transition metals missed by 0.4 eV per atom on average, and a compound carries its elements' errors in proportion.", "The states at the Fermi level are averaged over about 0.1 eV.", "The formation energy is relative to hcp Ru, ω-Zr (lower in r²SCAN than its usual form) and α-Ga.", "Our list of phases has no other structure of this formula, so none was compared.", "The relaxed crystal is itself among the listed phases, one from the Materials Project."], "values": {"formation_energy_eV_per_atom": -0.598, "energy_above_hull_meV_per_atom": 5, "cohesive_energy_eV_per_atom": 5.88, "band_gap_eV": 0.0, "states_at_fermi_level_per_eV_per_atom": 0.89, "unenhanced_sommerfeld_coefficient_mJ_per_K2_per_mol_of_atoms": 2.11, "density_g_per_cm3": 9.83, "volume_Å3_per_atom": 15.33, "magnetic_order": "none", "dimensions_of_bonding": 3, "is_polar": false, "nearest_neighbours_Å": {"Ru–Ga": 2.71, "Ru–Zr": 2.71}, "neighbours": {"Ru": "4 Ga at 2.71 Å, 4 Zr at 2.71 Å and 6 Ru at 3.13 Å", "Zr": "8 Ru at 2.71 Å and 6 Ga at 3.13 Å", "Ga": "8 Ru at 2.71 Å and 6 Zr at 3.13 Å"}, "lowest_mixture_of_other_formulas": [{"formula": "ZrRu3Ga2", "space_group": "P-3m1", "share_of_atoms": 0.6, "formation_energy_eV_per_atom": -0.549, "structure_is_by_analogy": true}, {"formula": "Zr3Ru4Ga", "space_group": "R-3m", "share_of_atoms": 0.4, "formation_energy_eV_per_atom": -0.683, "structure_is_by_analogy": true}], "energy_above_that_mixture_meV_per_atom": 5}, "structure": {"cell": {"a": 6.26}, "sites": [["Ru", "8c", 0.25, 0.25, 0.25], ["Zr", "4a", 0, 0, 0], ["Ga", "4b", 0.5, 0.5, 0.5]], "relaxed_in": "r²SCAN", "before_relaxation": {"source": "a calculated one from the Materials Project", "space_group": "Fm-3m", "cell": {"a": 6.264}, "sites": [["Ru", "8c", 0.25, 0.25, 0.25], ["Zr", "4a", 0, 0, 0], ["Ga", "4b", 0.5, 0.5, 0.5]]}}, "notes_on_the_results": {"notes": ["No lower state came from starting with parallel or opposed spins."]}, "run_times": {"relaxation_and_ground_state": ["The learned potential PET-MAD, first guess at the structure, which DFT may not use (4 atoms): 11 s on 4 vCPUs (AMD EPYC).", "r²SCAN single point, 15 runs: from 5 s (4 atoms, 8×8×8 k-mesh, light settings) to 13 s (8 atoms, 256 k-points, spin-polarised, light settings) on 4 vCPUs (AMD EPYC), summing to 2.2 min.", "r²SCAN relaxation, 2 runs (4 atoms): 7 s (9×9×9 k-mesh, 5 steps) and 13 s (15×15×15 k-mesh, 3 steps) on 4 vCPUs (AMD EPYC).", "r²SCAN single point with band energies (4 atoms, 9×9×9 k-mesh, bands at 132 k-points): 8 s on 4 vCPUs (AMD EPYC).", "Together these used 11 vCPU-minutes."]}}